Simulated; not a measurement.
{"formula": "Y2Mg7", "space_group": "Cmcm", "property": "optical response and colour of a metal", "method": {"name": "r²SCAN", "program": "dft", "known_error": "In our tests on 21 metals, its reflectance near 633 nm missed the measured one by 4 percentage points in the median, but by 19 to 28 in copper, TiN and AuAl₂, and in an earlier test by 38 in VN."}, "notes": ["The spectrum is that of independent particles, without local fields or spin–orbit coupling. The free electrons' damping isn't calculated, but taken as 0.1 eV. The transitions between bands are smeared by 0.1 eV, and their lifetimes, which would smooth peaks and dips, are left out.", "A reflectance is a flat surface's at normal incidence, and the colour is that of its mirror reflection in daylight. They and ε are means over polarisations. The film is free-standing and has that mean ε, and the sunlight is AM1.5G. The sphere is far smaller than the wavelength, and a value for a range is a mean over photon energy.", "The lowest plasmon is taken as the first energy at which ε₁ rises through zero with an ε₂ under 2, or under 5 if that zero is sharp. The strongest peak of energy loss can lie far higher. Over 8 eV ε₁ often grazes zero, so the plasmon can be many eV wide, and another zero could have counted. Its energy hasn't been tested against measurement."], "caution": "The crystal's structure or ground state is in some doubt; see the notes after the results.", "structure": {"cell": {"a": 10.084, "b": 5.932, "c": 14.968}, "sites": [["Y", "8f", 0, 0.1622, 0.1241], ["Mg", "4c", 0, 0.6664, 0.25], ["Mg", "8g", 0.2482, 0.4136, 0.25], ["Mg", "16h", 0.1614, 0.3297, 0.5756]], "relaxed_in": "r²SCAN", "starting_structure": "a guess, made by putting other elements into another crystal's structure, and relaxing or resizing it with learned potentials"}, "values": {"unscreened_plasma_energy_of_free_electrons_eV": 3.08, "least_unscreened_plasma_energy_over_polarisations_eV": 2.91, "polarisation_of_plasmon_and_onset": "none, as they are those of the mean ε", "lowest_plasmon_eV": 11.1, "interband_onset_eV": null, "reflectance_percent": {"450 nm": 62, "550 nm": 66, "633 nm": 70, "650 nm": 70}, "permittivity_at_633_nm": {"ε1": -13, "ε2": 16}, "interband_ε2": {"0.5 eV": 111, "0.75 eV": 75, "1 eV": 47, "1.25 eV": 36, "1.5 eV": 25, "2 eV": 15, "3 eV": 8.9, "5 eV": 3.5}, "plasmonic_quality_−ε1/ε2_at_633_nm": 0.86, "colour_CIELAB": {"L*": 85, "a*": 1, "b*": 4, "C*": 4}, "sunlight_absorbed_by_an_opaque_piece_percent": 29, "daylight_through_a_10_nm_film_percent": 29, "width_of_hyperbolic_range_eV": 0.0, "absorption_of_a_small_sphere_in_water_um2_per_um3": {"400 to 700 nm": 19, "700 to 1350 nm": 3.8}, "mean_interband_ε2_from_800_to_2500_nm": 55}, "ground_state": {"method": "r²SCAN", "program": "dft", "energy_above_hull_meV_per_atom": 0, "magnetic_order": "none"}, "notes_on_the_results": {"notes": ["The free electrons' plasma energy is 3.08 eV (3.1 along a, 3.2 along b and 2.9 along c). With the transitions between bands, the lowest plasmon lies at 11.10 eV, where the mean ε₁ rises through zero and ε₂, with the free electrons' part, is 0.14.", "The mean ε₂ of the transitions between bands is already over 1 at 0.3 eV, the lowest energy that is looked at, so no onset is given. A clear window, in which it stays under 1 just above the plasmon, is looked for only where the plasmon lies under 5 eV.", "At 633 nm, depending on the polarisation, it reflects 73% along a, 71% along b and 66% along c, a contrast of 7 points.", "The absorption of a small sphere of it in water has no strong, clear peak between 0.5 and 5 eV, but rises to 150 μm² per μm³ by 5 eV. The sphere's plasmon needs ε₁ near −3.5 and a small ε₂.", "The remaining notes are on the crystal's structure and ground state.", "Learned potentials relaxed some other structures of this formula and put them higher, and DFT didn't calculate them, so one may still be lower."]}, "run_times": {"this_property": ["r²SCAN single point with independent-particle optics (18 atoms, 120 k-points, 60-point k-mesh for the optics, 238 bands, k·p interpolation between the k-points): 74 s on 16 vCPUs (AMD EPYC)."]}}